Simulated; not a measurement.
{"formula": "InSe", "space_group": "C2/m", "property": "one free layer's structure and bands, and the energy to peel it off the crystal", "method": {"name": "r²SCAN+rVV10, with HSE06 for the gap that is marked so", "program": "dft", "known_error": "In our tests its exfoliation energies lay within the wide scatter of measurements for three crystals and 35% under the one measurement for a fourth, the gaps of 11 monolayers were on average a fifth narrower than tunnelling spectra give on a substrate (which itself narrows them), and the ionisation energies of three dichalcogenides were within 0.15 eV of the usual values on a substrate, so that with the narrow gaps their affinities came out 0.4 to 0.6 eV too large, while wide-gap BN's ionisation energy was 1.5 eV too small. Those tests were all without HSE06."}, "notes": ["Energies are for each Å² that the layer has in the crystal.", "Here k is in the reciprocal vectors of the layer's cell.", "The layer's values leave out spin–orbit coupling.", "The shortest contact between the crystal's layers is Se–Se.", "The layer was relaxed with about 14 Å of vacuum between its images, keeping its symmetry, and wasn't tested for distortions or unstable vibrations. Its cell is converged to about 0.3% by its stress, with any steps made between relaxations in fixed cells.", "The space group and the ground state are the bulk crystal's, as are the sizes of the errors in the later notes, though their warnings about the method hold for the layer too.", "The remaining notes are on the crystal's structure and ground state.", "The gap in r²SCAN+rVV10 is typically 20 to 30% too narrow, by our tests."], "caution": "Some of these results are doubtful; see the notes after them.", "structure": {"free_layer": {"layer_group_in_its_standard_setting": "c2/m11", "cell": {"a": 4.019, "b": 5.896, "gamma": 109.93}, "columns": ["element", "x", "y", "height_Å"], "atoms": [["In", 0.3786, 0.7572, -0.328], ["In", 0.6214, 0.2428, 0.328], ["Se", 0.783, 0.5659, -1.688], ["Se", 0.217, 0.4341, 1.688]], "relaxed_in": "r²SCAN+rVV10"}, "bulk_crystal": {"cell": {"a": 11.752, "b": 4.106, "c": 4.711, "beta": 110.35}, "sites": [["In", "4i", 0.1131, 0, 0.4644], ["Se", "4i", 0.3424, 0, 0.8506]], "relaxed_in": "r²SCAN+rVV10", "starting_structure": "a calculated one from the Materials Project"}}, "values": {"exfoliation_energy_meV_per_Å2": 22.4, "exfoliation_energy_meV_per_atom": 135, "exfoliation_energy_without_relaxing_the_layer_meV_per_Å2": 28.5, "layer_band_gap_eV": 2.07, "layer_gap_is_direct": false, "layer_least_direct_gap_eV": 2.44, "layer_valence_top_at": "k = (0, 0.5)", "layer_conduction_bottom_at": "Γ", "layer_band_gap_hse06_eV": 2.44, "layer_ionisation_energy_eV": 5.68, "layer_electron_affinity_eV": 3.61, "layer_magnetic_order": "none", "layer_thickness_between_outermost_nuclei_Å": 3.38, "layer_strain_when_freed_percent": {"least": -5.7, "greatest": -2.1}, "layer_spacing_in_the_crystal_Å": 4.42, "shortest_contact_between_layers_Å": 3.47}, "ground_state": {"method": "r²SCAN+rVV10", "program": "dft", "energy_above_hull_meV_per_atom": 14, "magnetic_order": "none"}, "notes_on_the_results": {"notes": ["Where the edges lie is less sure than the gap, since other valleys may come close.", "In HSE06, by the DFT code, at the same positions and without spin–orbit coupling, the layer's gap is 2.44 eV, indirect by 0.38 eV. The crystal's gap in HSE06 is 1.58 eV.", "The remaining notes are on the crystal's structure and ground state.", "The crystal lies 14 meV per atom above another structure of this formula, one from the Materials Project in space group R3m."]}, "run_times": {"this_property": ["r²SCAN+rVV10 single point, 8 runs (4 atoms): from 7 s (6×6×6 k-mesh) to 29 s (36 k-points, cell with vacuum) on 4 vCPUs, summing to 1.9 min.", "r²SCAN+rVV10 relaxation in a fixed cell, 6 runs (4 atoms, 36 k-points, cell with vacuum): from 49 s (3 steps) to 68 s (5 steps) on 4 vCPUs, summing to 5.5 min.", "r²SCAN+rVV10 single point with band energies, 2 runs (4 atoms, 36 k-points, cell with vacuum): 14 s (bands at 44 k-points) and 20 s (bands at 66 k-points) on 4 vCPUs (AMD EPYC).", "HSE06 single point with band energies, 2 runs (4 atoms): 45 s (147 k-points, bands at 8 k-points) and 84 s (24 k-points, bands at 4 k-points, cell with vacuum) on 16 vCPUs (AMD EPYC).", "Together these used 66 vCPU-minutes."]}}